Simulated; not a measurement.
{"material": "amorphous Fe₇₉B₁₂Si₉", "nominal_atomic_percent": {"B": 12.0, "Fe": 79.0, "Si": 9.0}, "how_its_cells_were_made": "The learned potential PET-OMat-S 1.0 cooled 4 melts of about 100 atoms (starting temperature 2500 to 2700 K) at 70 to 75 K/ps, with its pressure corrected to DFT's, to 45% of their starting temperature, and then to 300 K in a few ps. VASP, in r²SCAN at one k-point, with collinear spin from a ferromagnetic start, then relaxed each glass's atoms and volume at 0 K. So fast a quench leaves more disorder than a real glass has, and the composition may really crystallise or unmix.", "cell": "Number 4 of 4. One cell's values scatter about the glass's.", "atoms_in_the_cell": {"B": 12, "Fe": 79, "Si": 9}, "structure": {"method": "A learned potential's quench, relaxed in r²SCAN by VASP.", "cubic_cell_side_angstrom": 10.367, "positions_angstrom": {"B": [[4.5, 0.41, 6.35], [1.41, 6.77, 3.54], [10.12, 6.76, 2.84], [4.45, 9.94, 10.14], [2.82, 4.91, 0.79], [1.19, 1.86, 4.3], [5.54, 6.63, 6.03], [9.05, 7.59, 6.65], [2.34, 3.91, 2.13], [8.98, 9.48, 2.44], [1.83, 7.67, 4.96], [3.7, 2.14, 8.95]], "Fe": [[3.98, 4.27, 9.4], [6.62, 5.85, 1.51], [2.04, 0.12, 3.51], [7.41, 8.83, 1.05], [3.11, 8.54, 0.67], [0.68, 4.22, 0.49], [0.92, 2.29, 2.26], [7.71, 6.37, 5.57], [2.86, 8.28, 3.02], [3.94, 2.97, 7.05], [9.68, 4.5, 5.95], [10.23, 6.17, 9.75], [6.0, 2.07, 6.38], [6.57, 0.51, 0.15], [1.09, 8.33, 9.83], [3.12, 8.86, 8.57], [7.08, 3.61, 2.92], [4.88, 8.7, 6.88], [1.82, 2.95, 8.65], [8.3, 1.14, 1.86], [6.32, 8.16, 4.83], [6.66, 3.15, 0.64], [6.71, 10.17, 6.15], [8.07, 7.51, 3.12], [3.34, 5.74, 2.97], [4.98, 0.5, 8.34], [2.62, 2.8, 0.46], [1.19, 2.96, 6.22], [1.79, 5.56, 5.26], [1.45, 6.65, 1.42], [0.64, 0.51, 5.83], [8.69, 2.26, 10.0], [7.52, 1.21, 8.23], [2.79, 9.44, 5.72], [0.49, 6.35, 7.4], [5.83, 2.82, 8.82], [7.96, 3.49, 7.75], [9.81, 0.6, 3.69], [8.63, 5.21, 3.67], [6.18, 5.37, 9.46], [0.58, 8.5, 6.46], [8.98, 9.93, 7.21], [0.64, 4.83, 3.04], [9.69, 2.93, 4.16], [8.7, 9.08, 4.97], [2.6, 0.49, 9.91], [2.71, 7.14, 6.93], [3.15, 1.55, 5.2], [4.27, 6.42, 0.68], [4.6, 10.02, 1.81], [10.12, 1.75, 8.04], [5.34, 7.82, 2.54], [0.65, 10.11, 1.47], [3.38, 1.86, 2.65], [4.63, 3.94, 1.86], [8.34, 4.55, 10.0], [2.56, 0.9, 7.45], [0.38, 8.66, 3.51], [5.94, 5.68, 3.97], [9.22, 10.21, 9.99], [7.0, 9.87, 3.14], [6.85, 7.42, 7.56], [7.38, 3.82, 5.34], [2.41, 3.56, 4.14], [5.07, 3.11, 4.31], [5.57, 8.18, 9.97], [10.07, 6.8, 4.94], [7.28, 1.54, 4.3], [8.51, 5.78, 7.85], [9.72, 8.01, 1.11], [5.94, 4.84, 7.1], [4.64, 1.73, 0.35], [4.02, 7.39, 4.82], [2.3, 6.18, 9.44], [9.38, 8.12, 8.62], [4.12, 4.99, 5.54], [8.74, 1.73, 6.07], [4.78, 10.16, 4.3], [9.16, 5.72, 1.44]], "Si": [[5.81, 1.6, 2.44], [7.17, 9.38, 8.75], [7.87, 6.95, 10.0], [4.5, 6.66, 8.44], [10.21, 4.17, 8.44], [9.16, 3.42, 1.8], [0.57, 1.65, 10.35], [0.76, 10.0, 8.29], [2.5, 4.82, 7.4]]}}, "density": {"method": "The volume that VASP's r²SCAN gave after the learned potential's quench.", "known_error": "Against 31 measured amorphous metals it was 3% high on average, and its root-mean-square error in a change was 9%.", "g_per_cm3": 7.14}}